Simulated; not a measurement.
{"what": "Modifying a surface, as before an etch: added F, on bare Al(111)", "coverage": "9 F atoms in the cell, which is 10.9 per nm², or 3/4 for each (1×1) cell of the unreconstructed face", "series": "The coverage changes, through 1, 3, 4, 6, 9, 12, 18 and 24 in the cell.", "method": "Plane-wave PAW DFT in our DFT code, with a smooth cutoff centred on 570 eV, a shifted 4×4 mesh, a dipole correction, and Gaussian smearing of 0.2 eV, extrapolated to zero. Slabs and gases were relaxed in r²SCAN+rVV10. RPBE and rev-vdW-DF2 are single points on the r²SCAN+rVV10 structures and lattice, and of those only rev-vdW-DF2 has dispersion. The cell keeps the untreated lattice, so a modified layer can be strained. Energies have no zero-point, thermal or spin–orbit terms, and none is a barrier. Each slab's energy had a search for lower electronic states, spin-polarised ones included. Each gas is the lowest of a few shapes, in each functional's own lowest spin, which needn't be the measured ground state.", "starting_surface": "Al₆₀, over 82.7 Å². The slab was cut from the bulk crystal, with 5 atomic layers. The lowest 2 are held at the bulk's places.", "search": "Basin hopping with short anneals, on the learned potentials PET-MAD-XS and PET-MAD-S (1.6), which have no spin, tried 8,672 structures, with the added atoms on the surface, in its bonds and beneath it. From the lowest, 200 more were tried on another learned potential. The lowest structures at a lower coverage (repeated at other sites) and with other added elements were also tried here, first on a learned potential. The surface's own atoms could move, but none was added or lost. A structure didn't count if a molecule had come off, if two like added atoms had bonded, if one lay among the held atoms, or if it stood over 6 Å above the starting top. DFT calculated 20 of them and relaxed 7, with PET-MAD-S choosing the optimiser's steps. DFT ranked them without spin, apart from the few that had a search for lower states. The lowest in this cell needn't be the real surface's form, nor one that it can reach.", "known_errors": "This kind's check against measurements passed for structures, and missed for energies and levels. In r²SCAN+rVV10, 25 bond lengths of adatoms on metals, Si and Ge were off by a mean 1.3% (0.03 Å), and the commonest site was right in all 30 layers, though for I on Ni(100) the lowest structure was a rebuilt one, and not the measured overlayer. It overbound H, O, Cl and I on metals by a mean 12% of the bond to the free atom (0.41 eV in 14 cases, against a mark of 8%), and by 28% in the four with a halogen. On those 14, rev-vdW-DF2 erred by 12% and RPBE by 5%. They take the lowest calculated coverage, which can be below the measured one. In r²SCAN+rVV10, eight changes of a work function, ionisation energy or electron affinity were off by a mean 38% (0.51 eV, against a mark of 25%), and 11 of 12 measured signs were right. The largest error was 87% (2.6 eV), for O on diamond, where the search found a rebuilt layer that the real surface needn't have. Against nine measured enthalpies of reactions among main-group gases, the bare electronic energies were off by a mean 2% (0.16 eV) in r²SCAN+rVV10, 8% in RPBE, 5% in rev-vdW-DF2 and 2% in HSE06. Against four of tungsten's fluorides, which also lack spin–orbit coupling, r²SCAN+rVV10 overbound by a mean 7% (0.9 eV). Removal energies haven't been checked against measurements, and aren't etch rates. They can jump by several eV between coverages, with how well the hole heals. Of about 1,600 whose remaining atoms another calculation also reached, a fifth were over 10% lower with the rest in its lowest known form. RPBE's removal energies can be far below the others'. In one test each on Si, TiN and HfO₂, relaxing the slabs in RPBE at its own volume raised them by 1, 5 and 19% (up to 0.65 eV), which closed under a fifth of that difference. A second search, twice as hard and from another seed, ended over 0.05 eV a cell above or below the first in 3 of 78 plain overlayers, and in 33 of 76 rebuilt layers. Those 33 differed by a median 3% of the mean reaction energy (0.04 eV), and four by over 10%. On the same structures and one k-point, VASP differed from our DFT code by a mean 0.7% in both 173 reaction energies (0.01 eV) and 100 removal energies (0.03 eV). Lower structures can still have been missed. A rebuilt layer's shift of levels depends on the structure that its search ended in, which all the methods share. In 76 such layers a second search moved it by a mean 22% (0.24 eV) in r²SCAN+rVV10, and by up to 2 eV, with a change of sign. It moved 78 plain overlayers' shifts by a mean 4%, and seven of those by 0.05 to 0.5 eV.", "lowest_structure_in_r²SCAN+rVV10": "Back bonds broken in the cell: 17. Added atoms that lie beneath a neighbour: 6. Atoms other than H, N, O, S and halogens that lie over 1.2 Å from the starting places that they best match: 2 Al (up to 4.0 Å; 2 lifted by over 1.5 Å, and at most 2.7).", "reaction_energies_eV (negative is downhill)": [{"reaction": "1/2 F₂(g) → F(surface)", "mean_from_the_starting_surface": {"r²SCAN+rVV10": -4.66, "RPBE": -4.09, "rev-vdW-DF2": -4.43}, "methods_on_its_sign": "they agree", "mean_from_6_to_9_in_the_cell": {"r²SCAN+rVV10": -4.81, "RPBE": -4.09, "rev-vdW-DF2": -4.5}}, {"reaction": "F(g) → F(surface)", "mean_from_the_starting_surface": {"r²SCAN+rVV10": -5.52, "RPBE": -5.07, "rev-vdW-DF2": -5.61}, "methods_on_its_sign": "they agree"}, {"reaction": "HF(g) → F(surface) + 1/2 H₂(g)", "mean_from_the_starting_surface": {"r²SCAN+rVV10": -1.84, "RPBE": -1.39, "rev-vdW-DF2": -1.72}, "methods_on_its_sign": "they agree"}], "taking_off_an_atom": {"about": "The energy to take one atom of the surface into the gas, alone or with ligands from within 5 Å. PET-MAD-S ranked up to 12 unlike atoms that have enough within that reach, mostly with only their own and the nearest others, and DFT relaxed what the easiest of those left behind. That had no further search, so each value is an upper bound on its reaction's energy in this cell. A lone atom was taken from a modified site. Bonds and moves are net changes, since a like atom can drop into the hole. Only these products were tried.", "from_this_surface": [{"leaves_as": "AlF(g)", "its_unpaired_electrons_in_r²SCAN+rVV10": 0, "energy_eV": {"r²SCAN+rVV10": 2.64, "RPBE": 1.36, "rev-vdW-DF2": 1.89}, "methods_on_the_sign": "they agree", "bonds_cut": {"Al–Al": 8, "Al–F": 1}, "its_ligands": "It had 1 of its 1 ligand already.", "atoms_tried": 12, "largest_move_of_the_rest_Å": 1.11}, {"leaves_as": "AlF₃(g)", "its_unpaired_electrons_in_r²SCAN+rVV10": 0, "energy_eV": {"r²SCAN+rVV10": 2.08, "RPBE": 0.99, "rev-vdW-DF2": 1.77}, "methods_on_the_sign": "they agree", "bonds_cut": {"Al–F": 4}, "net_bonds_gained_by_the_rest": {"Al–F": 2}, "its_ligands": "It had 3 of its 3 ligands already.", "atoms_tried": 12, "largest_move_of_the_rest_Å": 1.89}], "from_the_starting_surface": [{"leaves_as": "Al(g)", "its_unpaired_electrons_in_r²SCAN+rVV10": 1, "energy_eV": {"r²SCAN+rVV10": 4.39, "RPBE": 3.73, "rev-vdW-DF2": 3.83}, "methods_on_the_sign": "they agree", "bonds_cut": {"Al–Al": 9}, "atoms_tried": 1, "largest_move_of_the_rest_Å": 0.04}]}, "the_modified_layer": {"about": "All in r²SCAN+rVV10, as means over each group. For the surface's own atoms, two numbers are the values before and after the modification. Bonds are judged by distance. A back bond joins two of the starting surface's atoms, other than H and terminal groups, and counts as broken once it's 25% longer or another atom has gone into it. ICOHP (more negative for a stronger covalent bond, and not a bond energy) and the bond order ICOBI come from our DFT code's own, still provisional projection, and compare only between bonds of the same elements. Bader's charges are left out where their basins are in doubt. Löwdin's depend on the projection, and show only trends.", "added_atoms": [{"atoms": "6 F, bonded to 2 Al, with at least one of those over 0.6 Å above it", "height_over_those_Å": 0.36, "Bader_charge_e": -0.95, "Löwdin_charge_e": -0.47, "F–Al": {"length_Å": 1.838, "range_Å": [1.77, 1.9], "ICOHP_eV": -4.7, "ICOBI": 0.36}}, {"atoms": "2 F, bonded to 1 Al", "height_over_those_Å": 1.46, "Bader_charge_e": -0.86, "Löwdin_charge_e": -0.54, "F–Al": {"length_Å": 1.634, "ICOHP_eV": -7.73, "ICOBI": 0.67}}, {"atoms": "1 F, bonded to 2 Al", "height_over_those_Å": 0.54, "Bader_charge_e": -0.89, "Löwdin_charge_e": -0.47, "F–Al": {"length_Å": 1.81, "ICOHP_eV": -5.16, "ICOBI": 0.38}}], "lowest_and_highest_added_atom_over_the_starting_top_Å": [1.22, 4.27], "mean_distance_to_the_nearest_like_added_atom_Å": {"F": 2.47}, "the_surface's_atoms": [{"atoms": "6 Al, bonded to 1 F of the added atoms", "rise_Å": -0.04, "Bader_charge_e": [0.01, 0.45], "change_of_Löwdin_charge_e": 0.28, "back_bonds_an_atom": {"before": 9.0, "kept": 7.7, "broken": 1.3}, "kept_back_bonds": {"to": "Al", "length_Å": [2.836, 2.838], "ICOHP_eV": [-1.93, -2.04], "ICOBI": [0.299, 0.302]}}, {"atoms": "2 lifted Al, bonded to 5 F of the added atoms", "rise_Å": 2.52, "Bader_charge_e": [0.01, 2.64], "change_of_Löwdin_charge_e": 1.55, "back_bonds_an_atom": {"before": 9.0, "kept": 0.0, "broken": 9.0}}], "broken_back_bonds_in_the_cell": 17}, "levels_eV": {"work_function_before_and_after": {"r²SCAN+rVV10": [4.19, 5.62], "RPBE": [4.02, 5.45], "rev-vdW-DF2": [4.24, 5.72]}, "its_change": {"r²SCAN+rVV10": 1.43, "RPBE": 1.43, "rev-vdW-DF2": 1.48}}, "other_structures": {"others_that_r²SCAN+rVV10_relaxed_to_within_0.01_to_0.2_eV_a_cell": 4}, "structure": {"about": "Relaxed in r²SCAN+rVV10, in Cartesian Å, and without its 36 deepest atoms.", "cell": [[9.77, 0.0, 0.0], [-4.885, 8.461, 0.0], [0.0, 0.0, 29.0]], "added": ["F 2.31 1.24 15.56", "F 4.84 5.38 14.99", "F 3.52 3.25 14.36", "F 1.73 0.28 13.17", "F 4.00 1.25 13.05", "F 1.55 2.74 13.05", "F 5.54 3.35 12.88", "F 2.96 5.13 12.72", "F 5.38 5.74 12.52"], "others": ["Al 2.60 1.71 14.02", "Al 4.44 4.60 13.61", "Al -3.28 8.44 11.35", "Al 1.77 5.63 11.32", "Al 6.49 2.87 11.32", "Al 1.68 8.42 11.20", "Al -0.83 4.24 11.19", "Al -3.18 5.72 11.18", "Al 4.07 1.22 11.18", "Al 1.49 2.74 11.18", "Al -0.73 6.95 11.16", "Al 8.85 1.42 11.14", "Al 3.28 2.84 9.04", "Al 5.68 4.25 9.02", "Al 3.27 5.65 9.00", "Al 5.68 7.08 8.99", "Al 5.68 1.42 8.93", "Al 3.27 8.44 8.91", "Al 0.84 4.23 8.91", "Al 8.13 2.81 8.88", "Al 0.82 7.04 8.87", "Al -1.65 8.45 8.86", "Al -1.60 5.64 8.86", "Al 0.81 1.40 8.86"]}, "run_times": ["r²SCAN+rVV10 relaxation of the starting surface in our DFT code, with other functionals' single points (60 atoms): 284 s on 16 vCPUs (AMD EPYC).", "r²SCAN+rVV10 relaxations of a gas in our DFT code, with other functionals' single points, 7 runs (1 to 4 atoms): 29 to 1,851 s each on 8 vCPUs (AMD EPYC, Intel Xeon).", "relaxations with the treatment undone, on the learned potential PET-MAD-S (1.6): 25 s on 32 vCPUs (Intel Xeon).", "r²SCAN+rVV10 relaxations of the surfaces that products leave behind, in our DFT code, with other functionals' single points, 2 runs (59 to 65 atoms): 225 to 728 s each on 32 vCPUs (Intel Xeon).", "basin hopping on the learned potentials PET-MAD-XS and PET-MAD-S (1.6), 2 runs (69 atoms): 1,063 to 1,132 s each on 16 vCPUs (AMD EPYC, Intel Xeon).", "random changes to structures, with no calculation: 5 s on 4 vCPUs (AMD EPYC).", "relaxations with a learned potential, and not DFT, 4 runs (69 atoms): 1 to 34 s each on one shared H100.", "r²SCAN+rVV10 relaxations of a coverage's candidates in our DFT code, with other functionals' single points (69 atoms): 1,314 s on 32 vCPUs (Intel Xeon)."]}